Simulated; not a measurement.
{"formula": "RhTiTe4", "space_group": "C2/m", "property": "electric field gradients and quadrupole couplings", "method": {"name": "r²SCAN+rVV10", "program": "dft", "known_error": "In our tests on 74 crystals, 83 quadrupole couplings of various elements lay typically 10% from the measured ones, and within 25% four times in five, though small ones can be far off."}, "notes": ["The gradients are for atoms at rest. Vzz is the tensor's principal value of largest size. A coupling is the size of eQVzz/h, for the isotope's tabulated quadrupole moment Q (Stone, IAEA, INDC(NDS)-0833, 2021). A site's number counts its element's sites in the structure's order.", "Spin–orbit coupling is left out, which can move the gradients at and beside Te. In our tests it moved some heavy elements' by next to nothing, and Bi's in Bi₂Se₃ by over half."], "caution": "Some of these results are doubtful; see the notes after them.", "structure": {"cell": {"a": 13.809, "b": 3.773, "c": 6.201, "beta": 98.44}, "sites": [["Rh", "2a", 0, 0, 0], ["Ti", "2d", 0, 0.5, 0.5], ["Te", "4i", 0.1264, 0, 0.3739], ["Te", "4i", 0.379, 0, 0.1095]], "relaxed_in": "r²SCAN+rVV10", "starting_structure": "a calculated one from the Alexandria database"}, "values": {"sites": {"Rh": {"Vzz_1e21_V_per_m2": 3.66, "asymmetry": 0.07}, "Ti": {"Vzz_1e21_V_per_m2": -3.93, "asymmetry": 0.12, "Vzz_axis": "at 48° to its shortest bond (to Te)", "isotope": "49Ti", "quadrupole_coupling_size_MHz": 23.5, "highest_NQR_line_MHz": 5.02}, "Te1": {"Vzz_1e21_V_per_m2": 29.8, "asymmetry": 0.72}, "Te2": {"Vzz_1e21_V_per_m2": -30.8, "asymmetry": 0.17}}}, "ground_state": {"method": "r²SCAN+rVV10", "program": "dft", "energy_above_hull_meV_per_atom": 76, "magnetic_order": "none"}, "notes_on_the_results": {"notes": ["At Rh, Te1 and Te2, a coarser mesh of k-points may change the gradient by up to a quarter, or by 0.04 × 10²¹ V/m² where it is small."]}, "run_times": {"this_property": ["r²SCAN+rVV10 single point with electric field gradients, 2 runs (6 atoms): 17 s (1,152 k-points) and 28 s (2,880 k-points) on 16 vCPUs (AMD EPYC)."]}}